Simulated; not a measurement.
{"formula": "(CH3NH3)2AgInBr6", "space_group": "P-3", "property": "spin–orbit splittings at the band edges", "method": {"name": "r²SCAN with spin–orbit coupling", "program": "dft", "known_error": "In our tests on 11 semiconductors with no atom heavier than tellurium, r²SCAN's split-off energies were typically 5% under the measured ones (in Carrier and Wei, arXiv:cond-mat/0403409), while its gaps are usually too narrow, and its spin splittings have had only one test against measurement (Sakano et al., arXiv:1205.3005)."}, "notes": ["The bands, and so the gap, were made self-consistent with spin–orbit coupling, with no atom moved.", "The crystal has an inversion, which with time reversal keeps every level twofold, so no band's spins are split.", "The remaining notes are on the crystal's structure and ground state.", "r²SCAN+rVV10 puts Cu's and Ag's filled d levels too high, so such a compound's gap is typically 0.6 to 1.1 eV too narrow, and can close."], "values": {"r²SCAN_gap_without_the_coupling_eV": 2.61, "r²SCAN_gap_with_the_coupling_eV": 2.55, "valence_top_at": "Γ", "conduction_bottom_at": "Γ", "valence_spin_splitting_meV": 0, "valence_spin_splitting_coefficient_α_eV_Å": 0, "conduction_spin_splitting_meV": 0, "conduction_spin_splitting_coefficient_α_eV_Å": 0}, "structure": {"cell": {"a": 7.582, "c": 7.081}, "sites": [["Ag", "1a", 0, 0, 0], ["In", "1b", 0, 0, 0.5], ["C", "2d", "1/3", "2/3", 0.1345], ["N", "2d", "1/3", "2/3", 0.3441], ["H", "6g", 0.1904, 0.5389, 0.0861], ["H", "6g", 0.2137, 0.6794, 0.3962], ["Br", "6g", 0.1219, 0.326, 0.7246]], "relaxed_in": "r²SCAN+rVV10", "starting_structure": "a calculated one from the Open Quantum Materials Database"}, "ground_state": {"method": "r²SCAN+rVV10", "program": "dft", "energy_above_hull_meV_per_atom": 30, "magnetic_order": "none"}, "notes_on_the_results": {"notes": ["Without the coupling, neither edge is a threefold level that lies clear of the other bands, so no split-off energy is given."]}, "run_times": {"this_property": ["r²SCAN single point (24 atoms, 36 k-points): 11 s on 4 vCPUs (Intel Xeon).", "r²SCAN single point (24 atoms, 150 k-points): 6 s on 16 vCPUs (AMD EPYC).", "r²SCAN single point with band energies (24 atoms, 36 k-points, bands at 48 k-points): 11 s on 16 vCPUs (Intel Xeon).", "r²SCAN single point with band energies (24 atoms, 36 k-points, bands at 7 k-points): 13 s on 4 vCPUs (Intel Xeon).", "r²SCAN+SOC single point with band energies (24 atoms, 36 k-points, with a search for the band edges over many further k-points): 12 s on 16 vCPUs (Intel Xeon).", "Together these used 9.3 vCPU-minutes."]}}